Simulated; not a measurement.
{"formula": "Hf6IrIn2", "space_group": "P-62m", "property": "relaxed structure and formation energy", "method": {"name": "r²SCAN", "program": "dft", "known_error": "On alloys and other crystals with few anions or none in our tests, it missed measured formation enthalpies by 0.05 eV per atom and volumes by 1.5% on average. Its competing phases and elements may have used any of our builds. Put on one zero, their energies agreed within 0.13 meV per atom in nine of ten, but about one magnetic run in fifty ended in another state."}, "notes": ["A learned potential took the relaxation's first steps, and DFT finished it. No distortion of lower symmetry was looked for, except any that an order of spins or orbitals brings, so the crystal may be unstable against one.", "The values with spin–orbit coupling rest on a further run, with no atom moved. All the others leave it out.", "The hull is built from a list of measured and predicted phases of these elements, in the same method. Most of those were relaxed by a learned potential and then loosely by DFT, which in a few left the potential's cell as it was.", "In our tests the cohesive energies of 22 transition metals missed by 0.4 eV per atom on average, and a compound carries its elements' errors in proportion.", "The states at the Fermi level are averaged over about 0.1 eV.", "A label such as Hf1 counts that element's sites, in the structure's order.", "The formation energy is relative to hcp Hf, fcc Ir and tetragonal In.", "Our list of phases has no other structure of this formula, so none was compared."], "structure": {"cell": {"a": 8.077, "c": 3.402}, "sites": [["Hf", "3f", 0.3886, 0, 0], ["Hf", "3g", 0.7464, 0, 0.5], ["Ir", "1a", 0, 0, 0], ["In", "2d", "1/3", "2/3", 0.5]], "relaxed_in": "r²SCAN", "before_relaxation": {"source": "a calculated one from the Alexandria database", "space_group": "P-62m", "cell": {"a": 8.116, "c": 3.398}, "sites": [["Hf", "3f", 0.3865, 0, 0], ["Hf", "3g", 0.7453, 0, 0.5], ["Ir", "1a", 0, 0, 0], ["In", "2d", "1/3", "2/3", 0.5]]}}, "values": {"formation_energy_eV_per_atom": -0.41, "energy_above_hull_meV_per_atom": 7, "cohesive_energy_eV_per_atom": 5.98, "band_gap_eV": 0.0, "states_at_fermi_level_per_eV_per_atom": 0.87, "unenhanced_sommerfeld_coefficient_mJ_per_K2_per_mol_of_atoms": 2.05, "density_g_per_cm3": 12.9, "volume_Å3_per_atom": 21.36, "magnetic_order": "none", "formation_energy_with_spin_orbit_eV_per_atom": -0.417, "band_gap_with_spin_orbit_eV": 0.0, "states_at_fermi_level_with_spin_orbit_per_eV_per_atom": 0.87, "dimensions_of_bonding": 3, "is_polar": false, "nearest_neighbours_Å": {"Hf–Ir": 2.66, "Hf–In": 3.02}, "neighbours": {"Hf1": "4 In at 3.02 Å, 1 Ir at 3.14 Å and 8 Hf (4 at 3.24, 2 at 3.35 and 2 at 3.40 Å)", "Hf2": "2 Ir at 2.66 Å (79° apart), 2 In at 3.07 Å and 10 Hf at 3.24 to 3.55 Å", "Ir": "9 Hf (6 at 2.66 and 3 at 3.14 Å)", "In": "9 Hf (6 at 3.02 and 3 at 3.07 Å) and 2 In at 3.40 Å"}, "shortest_distances_of_other_pairs_Å": {"Ir–Ir": 3.4}, "lowest_mixture_of_other_formulas": [{"formula": "Hf2In", "space_group": "I4/mmm", "share_of_atoms": 0.667, "formation_energy_eV_per_atom": -0.22, "structure_is_by_analogy": true}, {"formula": "Hf2Ir", "space_group": "Pnma", "share_of_atoms": 0.333, "formation_energy_eV_per_atom": -0.812, "structure_is_from": "OQMD"}], "energy_above_that_mixture_meV_per_atom": 7}, "notes_on_the_results": {"notes": ["The relaxed crystal is itself among the listed phases, one from Alexandria.", "No lower state came from starting with parallel or opposed spins."]}, "run_times": {"relaxation_and_ground_state": ["The learned potential PET-MAD, first guess at the structure, which DFT may not use (9 atoms): 11 s on 4 vCPUs (AMD EPYC).", "r²SCAN single point, 14 runs (9 atoms): from 19 s (300 k-points, light settings) to 81 s (275 k-points, spin-polarised, light settings) on 4 vCPUs, summing to 9.3 min.", "r²SCAN single point, 6 runs (18 atoms, spin-polarised, light settings): from 23 s (150 k-points) to 81 s (216 k-points) on 16 vCPUs, summing to 5.1 min.", "r²SCAN relaxation (9 atoms, 275 k-points, 5 steps): 35 s on 4 vCPUs (AMD EPYC).", "r²SCAN relaxation (9 atoms, 540 k-points, 4 steps): 17 s on 16 vCPUs (AMD EPYC).", "r²SCAN single point with band energies (9 atoms, 300 k-points, bands at 118 k-points): 14 s on 16 vCPUs (AMD EPYC).", "r²SCAN single point with density of states (9 atoms, 144 k-points, 1,152-point k-mesh for the density of states): 48 s on 4 vCPUs (Intel Xeon).", "r²SCAN+SOC single point with density of states (9 atoms, 144 k-points, 1,152-point k-mesh for the density of states): 40 s on 16 vCPUs (AMD EPYC).", "Together these used 2.4 vCPU-hours."]}}